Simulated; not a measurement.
{"formula": "MgZn2TeO6", "space_group": "C2/c", "property": "Seebeck coefficient against doping and temperature", "of": {"carriers": "holes"}, "method": {"name": "Boltzmann equation at a constant relaxation time, on HSE06's bands with spin–orbit coupling, as our own script fitted them to its levels and r²SCAN's", "program": "The DFT code and BoltzTraP2 26.3.1", "known_error": "In our only tests with gaps over 1 eV in r²SCAN, on three oxides and TiCoSb, whose gaps reach 2.2 eV, it fell short of all 14 measured coefficients, typically by a third."}, "notes": ["BoltzTraP2 interpolated the bands from 312 k-points that symmetry leaves distinct, and misses further points near the edges by about 2 meV.", "Each mass is that of one parabolic band with as many holes and the same conductivity or Seebeck coefficient.", "The values without an axis are for grains of all orientations side by side. In so low a symmetry the axes are the conductivity's principal ones, which are found anew at each doping and temperature.", "While one sign of carrier conducts, the coefficient depends on how the relaxation time changes with energy, and not on its length. The second set of values has scattering in proportion to the density of states, which in doped crystals missed measurements by more, nearly always falling short, and sometimes had the wrong sign.", "Doping only moves the Fermi level in the static crystal's bands, which is crude at 10²¹ per cm³. Phonon drag and polarons are left out, and whether the crystal can be so doped or so heated isn't calculated.", "The remaining notes are on the crystal's structure and ground state.", "The gap in r²SCAN is typically 20 to 30% too narrow, by our tests."], "caution": "Some of these results are doubtful; see the notes after them.", "structure": {"cell": {"a": 9.642, "b": 8.989, "c": 5.307, "beta": 97.73}, "sites": [["Mg", "4e", 0, 0.0862, 0.25], ["Zn", "8f", 0.1866, 0.4026, 0.2977], ["Te", "4e", 0, 0.7377, 0.25], ["O", "8f", 0.1047, 0.2463, 0.0799], ["O", "8f", 0.1086, 0.0973, 0.6258], ["O", "8f", 0.1258, 0.406, 0.6387]], "relaxed_in": "r²SCAN", "starting_structure": "a guess, made by putting other elements into another crystal's structure, and relaxing or resizing it with learned potentials"}, "values": {"net_doping_per_cm3": [1e+18, 1e+19, 1e+20, 1e+21], "seebeck_coefficient_microvolt_per_K": {"300 K": [774, 576, 378, 181], "600 K": [827, 629, 431, 232], "900 K": [858, 660, 461, 263]}, "seebeck_coefficient_with_scattering_by_density_of_states_microvolt_per_K": {"300 K": [752, 554, 357, 171], "600 K": [820, 622, 424, 227], "900 K": [849, 650, 452, 253]}, "seebeck_coefficient_by_axis_microvolt_per_K": {"best conducting": {"300 K": [770, 571, 373, 175], "600 K": [816, 618, 419, 220], "900 K": [844, 646, 447, 248]}, "second": {"300 K": [798, 600, 402, 206], "600 K": [854, 655, 457, 258], "900 K": [876, 678, 479, 279]}, "third": {"300 K": [759, 561, 363, 166], "600 K": [842, 644, 446, 252], "900 K": [905, 707, 509, 314]}}, "conductivity_over_relaxation_time_1e18_per_ohm_m_s": {"300 K": [0.0075, 0.075, 0.75, 6.9], "600 K": [0.0056, 0.056, 0.56, 5.3], "900 K": [0.0045, 0.045, 0.45, 4.4]}, "conductivity_over_relaxation_time_by_axis_1e18_per_ohm_m_s": {"best conducting": {"300 K": [0.016, 0.16, 1.6, 15], "600 K": [0.011, 0.11, 1.1, 11], "900 K": [0.0087, 0.087, 0.87, 8.2]}, "second": {"300 K": [0.0045, 0.045, 0.45, 4.4], "600 K": [0.0042, 0.042, 0.42, 4.1], "900 K": [0.0037, 0.037, 0.37, 3.7]}, "third": {"300 K": [0.0017, 0.017, 0.17, 1.5], "600 K": [0.0013, 0.013, 0.13, 1.2], "900 K": [0.0012, 0.012, 0.12, 1.2]}}, "fermi_level_below_the_valence_band_top_eV": {"300 K": [-0.18, -0.12, -0.06, 0.01], "600 K": [-0.41, -0.29, -0.17, -0.04], "900 K": [-0.65, -0.47, -0.29, -0.1]}, "conductivity_mass_in_electron_masses": {"300 K": [3.8, 3.8, 3.8, 4.1], "600 K": [5.0, 5.0, 5.0, 5.3], "900 K": [6.2, 6.2, 6.2, 6.5]}, "seebeck_mass_in_electron_masses": {"300 K": [8.8, 8.8, 8.8, 8.1], "600 K": [6.6, 6.6, 6.6, 6.3], "900 K": [5.6, 5.6, 5.6, 5.4]}, "highest_power_factor_over_relaxation_time_1e10_W_per_m_K2_s": {"300 K": 23, "600 K": 29, "900 K": 30}, "doping_at_that_power_factor_per_cm3": {"300 K": 1e+21, "600 K": 1e+21, "900 K": 1e+21}, "seebeck_coefficient_at_that_power_factor_microvolt_per_K": {"300 K": 184, "600 K": 232, "900 K": 263}, "gap_of_these_bands_eV": 3.85}, "ground_state": {"method": "r²SCAN", "program": "dft", "energy_above_hull_meV_per_atom": 0, "magnetic_order": "none"}, "notes_on_the_results": {"notes": ["The bands are r²SCAN's, corrected by a fit to HSE06's own levels at 39 k-points. Near the edges the fit misses a point that is left out of it by about 5 meV, on average.", "The bands have a gap of 3.85 eV, against a gap of 2.65 eV in r²SCAN with spin–orbit coupling.", "Within 0.3 eV of their top, the valence bands have maxima at a point near k = (0.08, 0.32, −0.29) (2 valleys), at a point near k = (0.73, 0, −0.43) (2 valleys, 0.18 eV lower), at the zone-boundary point k = (1, 0, −0.5) (one valley, 0.25 eV lower) and at a point near k = (0.65, 0.12, −0.28) (2 valleys, 0.27 eV lower). Here k is in the reciprocal axes of the conventional cell. Valleys with a barrier of under 15 meV between them count as one.", "The highest power factor is sought among the dopings of 10¹⁷ to 10²¹ per cm³ that give the coefficient the carriers' own sign, and leave the Fermi level within 0.5 eV of the gap. At 600 and 900 K it is still rising at one of those limits."]}, "run_times": {"this_property": ["r²SCAN+SOC single point with band energies, 8 runs (20 atoms, 48 k-points): from 16 s (bands at 9 k-points) to 36 s (bands at 69 k-points) on 16 vCPUs (AMD EPYC), summing to 3.8 min.", "Gaussian-process model of a hybrid's correction to the bands, 3 runs: 2 s each on 4 vCPUs (Intel Xeon), summing to 6 s.", "HSE06+SOC single point with band energies, 3 runs (20 atoms, 16 k-points, light settings): from 1.7 min (bands at 9 k-points) to 2.0 min (bands at 12 k-points) on 16 vCPUs (AMD EPYC), summing to 5.7 min.", "BoltzTraP2, band interpolation and Boltzmann transport (20 atoms, 14 bands, 312 irreducible k-points): 6 s on 4 vCPUs (Intel Xeon).", "BoltzTraP2, band interpolation and search for valleys (20 atoms, 14 bands, 312 irreducible k-points): 3 s on 4 vCPUs (Intel Xeon).", "Together these used 2.6 vCPU-hours."]}}